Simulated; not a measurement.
{"formula": "CsRb2K3F6", "space_group": "C2/m", "property": "band gap", "method": {"name": "HSE06, without phonons or spin–orbit coupling, but for the values that name the coupling", "program": "dft"}, "notes": ["Coordinates of k are in the reciprocal axes of the conventional cell."], "values": {"band_gap_eV": 7.68, "gap_type": "indirect", "valence_top_at": "zone-boundary point k = (0.5, 0.5, 0)", "conduction_bottom_at": "Γ", "least_direct_gap_eV": 7.77, "least_direct_gap_at": "Γ", "band_gap_with_spin_orbit_eV": 7.66}, "structure": {"cell": {"a": 17.108, "b": 3.914, "c": 7.859, "beta": 103.58}, "sites": [["Cs", "2a", 0, 0, 0], ["Rb", "4i", 0.3327, 0, 0.6641], ["K", "2c", 0, 0, 0.5], ["K", "4i", 0.3328, 0, 0.169], ["F", "4i", 0.1646, 0, 0.5905], ["F", "4i", 0.1745, 0, 0.0788], ["F", "4i", 0.4965, 0, 0.2717]], "relaxed_in": "r²SCAN", "starting_structure": "a calculated one from the Alexandria database"}, "ground_state": {"method": "r²SCAN", "program": "dft", "energy_above_hull_meV_per_atom": 15, "band_gap_eV": 6.44, "magnetic_order": "none"}, "notes_on_the_results": {"notes": ["The gap with spin–orbit coupling is HSE06's, less the 0.02 eV that the coupling takes from the gap in r²SCAN on this structure."], "on_the_method": {"known_error": "In our tests on 19 halides to which it gave over 6 eV, HSE06 was 2 eV narrower than the measured gap on average."}}, "run_times": {"this_property": ["HSE06 single point with band energies (12 atoms, 30 k-points, bands at 4 k-points): 19 s on 16 vCPUs (Intel Xeon).", "r²SCAN+SOC single point with band energies (12 atoms, 36 k-points, with a search for the band edges over many further k-points): 16 s on 16 vCPUs (Intel Xeon).", "Together these used 9.3 vCPU-minutes.", "Of these, the runs added for a study of the band edges with spin–orbit coupling (methods run: r²SCAN+SOC) used 4.3 vCPU-minutes.", "A calculation may also rest on runs that weren't added for it."]}}